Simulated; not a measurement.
{"formula": "Ti6Sn5", "space_group": "P6_3/mmc", "property": "vacancy", "of": {"defect": "Sn vacancy", "site": ["Sn", "2a", 0, 0, 0], "charge": 0}, "method": {"name": "r²SCAN supercell, relaxed in a fixed cell", "program": "dft", "known_error": "In 25 pure metals the vacancy's energy was 0.3 eV from the measured one on average and up to 1.1 eV off; no alloy or metallic compound was checked, and of magnetic compounds only two oxides, whose O vacancies were 0.3 and 0.9 eV too high."}, "notes": ["It is in an antiferromagnetic supercell of 88 atoms that repeats every 10.9 Å.", "In the compound the chemical potential of Sn is at most its element's, and wherever it is lower, the vacancy costs less by as much.", "An element's sites are numbered in the order in which the structure lists them.", "The values leave out spin–orbit coupling."], "caution": "The crystal's structure or ground state is in some doubt; see the notes after the results.", "structure": {"cell": {"a": 9.265, "c": 5.7}, "sites": [["Ti", "6g", 0.5, 0, 0], ["Ti", "6h", 0.1561, 0.3122, 0.25], ["Sn", "2a", 0, 0, 0], ["Sn", "2c", "1/3", "2/3", 0.25], ["Sn", "6h", 0.7954, 0.5908, 0.25]], "relaxed_in": "r²SCAN", "starting_structure": "a measured one from the Crystallography Open Database"}, "values": {"formation_energy_with_its_atom_put_in_its_element_eV": 0.42, "the_same_with_no_atom_moved_eV": 0.87, "element_as": "grey Sn (space group Fd-3m)", "change_of_net_moment_muB": 0.5}, "ground_state": {"method": "r²SCAN", "program": "dft", "energy_above_hull_meV_per_atom": 0, "magnetic_order": "antiferromagnetic", "kind_of_order_is_decided_in_this_method": false}, "notes_on_the_results": {"notes": ["Of the sites that DFT relaxed, the cheapest is Sn1.", "Relaxing moves the nearest atoms: 2 Sn by 0.21 Å inwards on average; 6 Ti by 0.04 Å outwards on average.", "A learned potential (PET-OMat) gave DFT its first guess, and found no other low minimum by pushing the atoms around this vacancy. Further sites were relaxed only with that potential, which puts Sn3, another Sn3, a third Sn3 and 3 more higher, though it can misrank them.", "The remaining notes are on the crystal's structure and ground state.", "Learned potentials relaxed some other structures of this formula and put them higher, and DFT didn't calculate them, so one may still be lower.", "The magnetic order is undecided, since the lowest states are too close to rank with confidence. DFT often gives a metal weak moments that the real one lacks, so this one's may not be real."]}, "run_times": {"this_property": ["The learned potential PET-OMat, relaxations of a supercell with a vacancy (87 atoms, 7 defect positions): 36 s on 16 vCPUs (Intel Xeon).", "r²SCAN relaxation in a fixed cell, 2 runs (16 k-points, spin-polarised, 4 steps): 66 min (88 atoms) and 87 min (87 atoms) on 16 vCPUs (AMD EPYC).", "r²SCAN single point, 3 runs (spin-polarised): from 7.5 min (44 atoms, 32 k-points) to 31 min (87 atoms, 16 k-points) on 16 vCPUs, summing to 59 min.", "r²SCAN single point (87 atoms, 96 k-points, spin-polarised): 5.2 h on 32 vCPUs (AMD EPYC).", "Together these used 222 vCPU-hours.", "Its runs, timed or not, include those on the perfect crystal, but not any shared ones behind its element's energy."]}}